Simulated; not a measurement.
{"formula": "BaCaFeF7", "space_group": "P2/c", "property": "surface energy and band edges", "of": {"face": "(0 0 1)", "termination": "3 F, with Ba at 0.18 Å beneath it as cut"}, "method": {"name": "r²SCAN+U (U = 2.5 eV on Fe) on a slab, with HSE06 for the band edges that are marked so", "program": "dft", "known_error": "Magnets with a gap are untested, and on ten faces of other crystals ionisation energies were on average 0.8 eV too low in r²SCAN and 0.4 eV off in HSE06, and up to 1.7 and 1.1 too low. No slab in those tests had a U."}, "notes": ["The slab was started in the crystal's magnetic order, and no other was tried at the face.", "The moments are sizes, for each element's outermost atoms, however deep those lie. Each is within a sphere whose radius is about 0.4 of its atom's shortest bond, so a change in that bond at the face changes the value by that alone.", "The cut breaks 20.3 Ba–F (2.82 to 3.03 Å) bonds per nm², for the two new faces together.", "With a U, the d or f electrons at a face may have several states, and no other was sought.", "The slab is bare and stoichiometric. A learned potential (PET-OMat) chose its cut and starting positions, from which r²SCAN+U relaxed it, with its middle held. A reconstruction may have been missed.", "The remaining notes are on the crystal's structure and ground state.", "In our tests on five chlorides and bromides, the gap in r²SCAN with a U was up to 1.5 eV too narrow. We have tested no fluoride, whose gap may be several eV too narrow.", "r²SCAN+U can choose the wrong magnetic order, or give one to a crystal that really has none."], "values": {"surface_energy_J_per_m2": 0.3, "ionisation_energy_eV": 7.38, "electron_affinity_eV": 3.46, "ionisation_energy_hse06_eV": 8.33, "electron_affinity_hse06_eV": 3.05, "gap_at_face_eV": 3.92, "tensile_surface_stress_averaged_over_directions_N_per_m": 0.7, "outer_atoms_move_out_from_slab_middle_A": {"F": {"least": -0.1, "greatest": 0.04}}, "moment_within_spheres_of_topmost_atoms_μB": {"Fe": 4.0}, "their_moment_within_spheres_in_the_crystal_μB": {"Fe": 4.02}}, "structure": {"cell": {"a": 5.428, "b": 5.435, "c": 19.715, "beta": 103.71}, "sites": [["Ba", "4g", 0.1785, 0.2398, 0.4309], ["Ca", "2e", 0, 0.6798, 0.25], ["Ca", "2f", 0.5, 0.2099, 0.25], ["Fe", "4g", 0.3244, 0.2265, 0.6193], ["F", "4g", 0.0035, 0.2846, 0.9439], ["F", "4g", 0.1496, 0.0207, 0.6777], ["F", "4g", 0.24, 0.3795, 0.3102], ["F", "4g", 0.2474, 0.4971, 0.6756], ["F", "4g", 0.3412, 0.0631, 0.0632], ["F", "4g", 0.3696, 0.1218, 0.8146], ["F", "4g", 0.4778, 0.4061, 0.5596]], "relaxed_in": "r²SCAN+U (U = 2.5 eV on Fe)", "starting_structure": "a guess, made by putting other elements into another crystal's structure, and relaxing or resizing it with learned potentials", "slab": {"atoms": 80, "thickness_A": 38.3, "surface_cell": {"a": 5.43, "b": 5.44, "gamma": 90.0}}}, "ground_state": {"method": "r²SCAN+U", "program": "dft", "energy_above_hull_meV_per_atom": 3, "magnetic_order": "antiferromagnetic"}, "run_times": {"this_property": ["The learned potential PET-OMat, first guess at the structure, which DFT may not use (40 atoms): 11 s on 4 vCPUs (AMD EPYC).", "The learned potential PET-OMat, screening and relaxations of candidate slabs, 5 runs: from 13 s (at most 96 atoms) to 17 min (at most 200 atoms, 8 faces) on 16 vCPUs (AMD EPYC), summing to 34 min.", "r²SCAN+U relaxation in a fixed cell, 6 runs (spin-polarised, cell with vacuum): from 36 s (40 atoms, 9 k-points, 5 steps) to 9.8 min (200 atoms, 3 k-points, 7 steps) on 16 vCPUs, summing to 20 min.", "r²SCAN+U single point, 12 runs (spin-polarised): from 25 s (40 atoms, 21 k-points) to 3.5 min (200 atoms, 3 k-points, cell with vacuum) on 16 vCPUs, summing to 16 min.", "r²SCAN+U single point with band energies, 5 runs (spin-polarised): from 15 s (40 atoms, 12 k-points, bands at 1 k-point) to 17 min (200 atoms, 3 k-points, bands at 11 k-points, cell with vacuum) on 16 vCPUs (AMD EPYC), summing to 30 min.", "HSE06 single point with band energies (40 atoms, 12 k-points, bands at 5 k-points, spin-polarised): 57 s on 32 vCPUs (AMD EPYC).", "HSE06 single point, 3 runs (spin-polarised, cell with vacuum): from 1.8 min (40 atoms, 9 k-points) to 7.2 min (120 atoms, 2 k-points) on 16 vCPUs (AMD EPYC), summing to 14 min.", "Together these used 31 vCPU-hours.", "These runs were for 3 cuts of its faces together."]}}